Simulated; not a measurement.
{"title": "On MgCl₂(10-14), one Mg atom takes 1 SCH₃ in exchange for the surface's halide", "sort": "ligand exchange", "process": "A model of a step in thermal atomic layer etching. Materials and reagents are varied systematically, so this pair needn't be a known or workable etch.", "surface": "MgCl₂(10-14). The reacting atom is one of the top Mg atoms, chosen for its low coordination. It starts with 5 Cl as neighbours, of which no Cl is terminal.", "notation": "Each energy is that of its equation's right side less the left, so it's negative where energy is released. What isn't in square brackets is a gas.", "series": [{"series": "On chlorides, heavier halides and chlorinated surfaces, a metal atom takes 1 SCH₃ in exchange for the surface's halide", "what_changes": "the surface", "here": "MgCl₂(10-14)"}, {"series": "On the (10-14) face of a dichloride of the CdCl₂ type, a metal atom takes 1 SCH₃ in exchange for the surface's halide", "what_changes": "the compound", "here": "MgCl₂"}, {"series": "On MgCl₂(10-14), one Mg atom takes 1 of an anionic ligand in exchange for the surface's halide", "what_changes": "the ligand", "here": "SCH₃"}, {"series": "On MgCl₂(10-14), one Mg atom takes one SCH₃ after another", "what_changes": "their number", "here": 1}], "method": {"slab": "The slab was cut from the crystal, at r²SCAN+rVV10's lattice, as a stoichiometric and nonpolar one whose ending the learned potential PET-MAD chose. Both its sides were relaxed in r²SCAN+rVV10 before its lowest atoms were held. For this record DFT relaxed all but the 18 held atoms of the slab's 72 (Mg₂₄Cl₄₈), in a periodic cell of 13.03 by 13.03 Å at 113° (1.56 nm²) that is 27.5 Å high.", "dft": "Plane-wave PAW DFT in our DFT code, with a cutoff of 570 eV (around which the plane waves fade out), the Γ point alone, Gaussian smearing of 0.02 eV and a dipole correction. Each gas is one molecule in a box, at the same cutoff. Structures were converged on r²SCAN+rVV10's own forces, to 0.03 eV/Å unless a doubt says otherwise, by our optimiser, in which a learned potential only chooses the next point. Each energy is then a single point with a search for lower electronic states, magnetic ones included. The values in HSE06-D3(BJ), rev-vdW-DF2, RPBE and ωB97M-V are such single points on r²SCAN+rVV10's structures, and not those methods' own minima or saddles. RPBE has no dispersion term, so can put a state that dispersion binds, as it does a large adsorbed molecule, far too high.", "search": "Each changed surface was searched with the potential PET-MAD-S 1.6, learned from r²SCAN without spin, with D3(BJ) added, in 144 to 480 relaxations from random starts, short hot dynamics, ligands placed anew and hops of anions. Only forms in which every ligand is whole and bonded to the reacting atom, and no other metal atom has moved by over 1.6 Å, were counted. Those counts include a deeper search, from new starts and with more moves of anions, for the surface without its Mg atom and 2 Cl. The vacancy was also searched without the limit on moves, which gained 0.1 eV at most. Molecules' shapes and spins were searched with the learned potential OrbMol-v2. DFT relaxed the lowest one or few of each, and its own lowest is given. A lower form may exist.", "crystal": "The bulk crystal is MgCl₂ in the space group R-3m, relaxed in r²SCAN+rVV10, with a 7×7×7 mesh of k-points."}, "known_errors": ["This sort missed our check against the temperatures at which chlorosilanes and TiCl₄ begin to etch fluoride powders, which tests only an order. Over 17 cases, the energy of an atom's whole removal from one flat face in r²SCAN+rVV10 put 28 of 38 like pairs (74%) in the measured order, where the mark was 75% and chance gives 50%. Those cases rest on seven slabs, and no other ligand or sort of surface was tested.", "A search with twice the effort and another seed led DFT to a form of one of the changed surfaces over 0.1 eV lower in 11 of 46 repeated cases (by up to 1.33 eV). Those repeats were made without any deeper search. On halides, slabs with 1.5 to 2.1 times the atoms changed 12 cases' energies by 0.076 eV on average (2.1% of their mean size), and by at most 0.22. VASP, on the same structures and where it found the same total moments, changed 26 cases' energies by 0.035 eV on average (1.3% of their mean size), and by at most 0.18. A finer k-mesh changed 24 cases' energies by 0.007 eV on average (0.2% of their mean size), and by at most 0.08.", "With two or more ligands on the atom, one search alone can miss a far lower form. ", "Molecules and crystals passed our check of the changes between like cases, against measured or tabulated enthalpies, which include the vibrations that these energies lack. r²SCAN+rVV10's mean errors, with their shares of the enthalpies' mean size, were 0.17 eV (5%) for 19 sublimations of halides, 0.10 eV (9%) for 13 gaseous dimers and adducts, 0.31 eV (33%) for 9 gas reactions that each exchange two to four F for Cl (half of it from InF₃ alone) and 0.33 eV (35%) for 4 reactions that form gaseous acetylacetonates. In the first two groups its values mostly lie above the enthalpies. On r²SCAN+rVV10's structures the four shares were 4, 8, 50 and 52% in HSE06-D3(BJ); 11, 10, 39 and 46% in rev-vdW-DF2; 43, 42, 41 and 53% in RPBE; 4, 5, 35 and 24% in ωB97M-V.", "Energies are electronic ones, extrapolated to no smearing, with no zero-point, thermal or entropy terms and no spin–orbit coupling. They hold for this slab and coverage, and the slab's size wasn't varied for this case.", "These are differences between minima. No barrier was calculated, nor any decomposition of the ligands, and each gas is the one written molecule, though some would condense or form larger ones."], "values": [{"quantity": "energy to take up the last ligand from its acid", "definition": "[the starting surface] + CH₃SH → [the surface with 1 SCH₃ on its Mg atom and 1 Cl fewer] + HCl", "eV": {"r²SCAN+rVV10": 0.63, "HSE06-D3(BJ)": 0.52, "rev-vdW-DF2": 0.6, "RPBE": 0.81, "ωB97M-V": 0.65}, "agreement": "The 4 methods with dispersion agree on the sign, and span 0.13 eV, or 21% of r²SCAN+rVV10's value. RPBE, without dispersion, has the same sign as r²SCAN+rVV10."}, {"quantity": "energy for the atom to leave with its ligands", "definition": "[the surface with 1 SCH₃ on its Mg atom and 1 Cl fewer] → [the surface without its Mg atom and 2 Cl] + MgCl(SCH₃)", "eV": {"r²SCAN+rVV10": 3.67, "HSE06-D3(BJ)": 3.82, "rev-vdW-DF2": 3.31, "RPBE": 2.01, "ωB97M-V": 3.65}, "agreement": "The 4 methods with dispersion agree on the sign, and span 0.51 eV, or 14% of r²SCAN+rVV10's value. RPBE, without dispersion, has the same sign as r²SCAN+rVV10."}, {"quantity": "energy for the atom to leave as its plain halide", "definition": "[the starting surface] → [the surface without its Mg atom and 2 Cl] + MgCl₂", "eV": {"r²SCAN+rVV10": 3.39, "HSE06-D3(BJ)": 3.48, "rev-vdW-DF2": 3.07, "RPBE": 1.98, "ωB97M-V": 3.39}, "agreement": "The 4 methods with dispersion agree on the sign, and span 0.41 eV, or 12% of r²SCAN+rVV10's value. RPBE, without dispersion, has the same sign as r²SCAN+rVV10."}, {"quantity": "energy of the whole removal from this site", "definition": "[the starting surface] + CH₃SH → [the surface without its Mg atom and 2 Cl] + MgCl(SCH₃) + HCl", "eV": {"r²SCAN+rVV10": 4.29, "HSE06-D3(BJ)": 4.33, "rev-vdW-DF2": 3.91, "RPBE": 2.82, "ωB97M-V": 4.29}, "agreement": "The 4 methods with dispersion agree on the sign, and span 0.42 eV, or 10% of r²SCAN+rVV10's value. RPBE, without dispersion, has the same sign as r²SCAN+rVV10."}, {"quantity": "energy of the whole removal from the bulk crystal", "definition": "[one Mg atom's share of the bulk crystal] + CH₃SH → MgCl(SCH₃) + HCl", "eV": {"r²SCAN+rVV10": 3.62, "HSE06-D3(BJ)": 3.64, "rev-vdW-DF2": 3.25, "RPBE": 2.36, "ωB97M-V": 3.6}, "agreement": "The 4 methods with dispersion agree on the sign, and span 0.39 eV, or 11% of r²SCAN+rVV10's value. RPBE, without dispersion, has the same sign as r²SCAN+rVV10."}], "states": {"about": "All of these are r²SCAN+rVV10's, unless a key names another method. An atom's number is its place in the cell, and a bonded neighbour is any atom within about 1.3 times the sum of the covalent radii. A slab's gap and edges are those of the whole thin slab at its k-points, surface states and underside included, so they aren't the material's own. Where a molecule has no bound empty level, its LUMO is a state of its box. The dipole is the whole cell's, and is positive where its positive end is on top. Numbers differ from state to state. Positions are those of the reacting atom, its ligands and their bonded neighbours, or of the atoms around a vacancy, with the vacuum along +z.", "each": [{"state": "the starting surface", "formula": "Mg₂₄Cl₄₈", "bonded_neighbours_Å": {"Mg24": "Cl66 2.39, Cl61 2.39, Cl48 2.44, Cl58 2.56, Cl59 2.56"}, "bonds_that_tie_it_to_the_surface_Å": {"Mg24": [2.39, 2.39, 2.44, 2.56, 2.56]}, "bader_charges_e": {"Mg24": 1.74}, "gap_eV": {"r²SCAN+rVV10": 6.11, "HSE06-D3(BJ)": 6.69}, "band_edges_from_the_vacuum_eV": {"r²SCAN+rVV10": {"highest_filled": -7.84, "lowest_empty": -1.73}, "HSE06-D3(BJ)": {"highest_filled": -8.43, "lowest_empty": -1.74}}, "dipole_e_Å": 0.01, "positions_Å": "Mg24 9.83 1.74 13.87; Cl48 9.98 1.96 11.45; Cl58 9.31 4.24 13.98; Cl59 12.34 2.24 13.98; Cl61 10.53 -0.49 14.39; Cl66 7.51 1.51 14.39"}, {"state": "the surface with 1 SCH₃ on its Mg atom and 1 Cl fewer", "formula": "Mg₂₄CH₃SCl₄₇", "other_starts_relaxed_by_dft_lie_higher_by_eV": [0.02, 0.1], "bonded_neighbours_Å": {"Mg24": "Cl65 2.38, Cl60 2.42, Cl48 2.46, Cl58 2.60, S72 2.51"}, "bonds_that_tie_it_to_the_surface_Å": {"Mg24": [2.38, 2.42, 2.46, 2.6]}, "ligands'_bonds_to_metal_atoms_Å": ["SCH₃: S72–Mg15 2.50, S72–Mg20 2.54, S72–Mg24 2.51"], "rise_from_its_starting_place_Å": 0.0, "bader_charges_e": {"Mg24": 1.73, "S72": -0.94, "sum over the ligands": -0.83}, "gap_eV": {"r²SCAN+rVV10": 5.28, "HSE06-D3(BJ)": 5.82}, "band_edges_from_the_vacuum_eV": {"r²SCAN+rVV10": {"highest_filled": -6.92, "lowest_empty": -1.64}, "HSE06-D3(BJ)": {"highest_filled": -7.46, "lowest_empty": -1.64}}, "dipole_e_Å": 0.1, "positions_Å": "Mg15 12.88 -0.33 13.87; Mg20 12.40 2.33 11.50; Mg24 9.75 1.73 13.87; Cl48 9.90 1.97 11.42; Cl58 9.30 4.28 13.98; Cl60 10.48 -0.56 14.09; Cl65 7.46 1.58 14.46; S72 12.23 2.08 14.03; C73 13.15 3.47 14.73; H74 12.70 4.40 14.39; H75 14.18 3.42 14.39; H76 13.12 3.42 15.81"}, {"state": "CH₃SH", "formula": "CH₄S", "bonded_neighbours_Å": {"H1": "S2 1.34"}, "bader_charges_e": {"H1": -0.06, "S2": 0.02}}, {"state": "HCl", "formula": "HCl", "bonded_neighbours_Å": {"H1": "Cl2 1.28"}, "bader_charges_e": {"H1": 0.29, "Cl2": -0.29}}, {"state": "the surface without its Mg atom and 2 Cl", "formula": "Mg₂₃Cl₄₆", "bonded_neighbours_Å": {"Cl46": "Mg20 2.39, Mg17 2.39", "Cl63": "Mg23 2.30, Mg17 2.50", "Cl57": "Mg15 2.29, Mg20 2.50", "Mg17": "Cl46 2.39, Cl63 2.50, Cl49 2.51, Cl56 2.58, Cl44 2.59, Cl32 2.61", "Mg23": "Cl63 2.30, Cl62 2.34, Cl56 2.39, Cl54 2.40", "Mg15": "Cl57 2.29, Cl59 2.34, Cl47 2.39, Cl58 2.40", "Cl56": "Mg23 2.39, Mg14 2.50, Mg17 2.58", "Mg14": "Cl44 2.46, Cl31 2.47, Cl40 2.47, Cl56 2.50, Cl41 2.53, Cl54 2.54"}, "gap_eV": {"r²SCAN+rVV10": 5.61, "HSE06-D3(BJ)": 6.21}, "dipole_e_Å": 0.23, "positions_Å": "Mg14 6.40 6.47 11.41; Mg15 13.34 -0.01 13.90; Mg17 9.42 4.27 11.63; Mg23 6.79 4.21 13.86; Cl46 9.98 1.95 11.47; Cl56 6.86 4.01 11.48; Cl57 12.39 2.07 14.11; Cl63 9.07 4.16 14.10"}, {"state": "MgCl(SCH₃)", "formula": "MgCH₃SCl", "bonded_neighbours_Å": {"Mg1": "Cl2 2.18, S3 2.28"}, "bader_charges_e": {"Mg1": 1.65, "Cl2": -0.86, "S3": -0.81}, "homo_lumo_gap_eV": {"r²SCAN+rVV10": 4.07, "HSE06-D3(BJ)": 4.53}, "positions_Å": "Mg1 7.66 7.62 7.38; Cl2 6.08 8.29 6.03; S3 9.30 6.91 8.79; C4 9.18 8.07 10.21; H5 9.94 7.76 10.93; H6 8.21 8.02 10.69; H7 9.39 9.10 9.91"}, {"state": "MgCl₂", "formula": "MgCl₂", "bonded_neighbours_Å": {"Mg1": "Cl3 2.17, Cl2 2.17"}, "bader_charges_e": {"Mg1": 1.7, "Cl3": -0.85}}]}, "run_times": ["r²SCAN+rVV10 relaxation in our DFT code, with the learned potential PET-MAD choosing the steps, 6 runs (69 to 76 atoms): 32 to 87 s each on 16 vCPUs (AMD EPYC, Intel Xeon).", "r²SCAN+rVV10 single point in our DFT code, with a search for lower electronic states, 6 runs (69 to 76 atoms): 41 to 271 s each on 16 vCPUs (AMD EPYC, AMD EPYC 9755, Intel Xeon).", "search for low forms with the learned potential PET-MAD and D3(BJ), 5 runs (69 to 76 atoms): 555 to 1,214 s each on 16 vCPUs (AMD EPYC, Intel Xeon).", "search for low forms with the learned potential PET-MAD and D3(BJ) (72 atoms): 711 s on 32 vCPUs (AMD EPYC).", "rev-vdW-DF2 single point in our DFT code, with a search for lower electronic states, 4 runs (69 to 76 atoms): 30 to 70 s each on 16 vCPUs (AMD EPYC, Intel Xeon).", "RPBE single point in our DFT code, with a search for lower electronic states, 4 runs (69 to 76 atoms): 20 to 52 s each on 16 vCPUs (AMD EPYC, Intel Xeon).", "HSE06-D3(BJ) single point in our DFT code, with a search for lower electronic states, 3 runs (69 to 72 atoms): 12 to 16 s each on one H200.", "ωB97M-V single point in our DFT code, with a search for lower electronic states, 3 runs (69 to 72 atoms): 26 to 29 s each on one H200.", "HSE06-D3(BJ) single point in our DFT code, with a search for lower electronic states (76 atoms): 367 s on 16 vCPUs (Intel Xeon 6975P-C).", "ωB97M-V single point in our DFT code, with a search for lower electronic states (76 atoms): 1,080 s on 16 vCPUs (AMD EPYC 9755).", "search for a molecule's low forms with the learned potential OrbMol-v2, 4 runs (2 to 7 atoms): 8 to 25 s each on 8 vCPUs (AMD EPYC).", "r²SCAN+rVV10 relaxation of a molecule in our DFT code, with the learned potential OrbMol-v2 choosing the steps, 4 runs (2 to 7 atoms): 13 to 32 s each on 16 vCPUs (AMD EPYC, Intel Xeon).", "r²SCAN+rVV10 single point of a molecule in our DFT code, with a search for lower electronic states, 4 runs (2 to 7 atoms): 36 to 69 s each on 8 vCPUs (AMD EPYC, AMD EPYC 9755).", "rev-vdW-DF2 single point of a molecule in our DFT code, with a search for lower electronic states, 4 runs (2 to 7 atoms): 21 to 45 s each on 8 vCPUs (AMD EPYC, Intel Xeon).", "RPBE single point of a molecule in our DFT code, with a search for lower electronic states, 4 runs (2 to 7 atoms): 9 to 24 s each on 8 vCPUs (AMD EPYC, Intel Xeon).", "HSE06-D3(BJ) single point of a molecule in our DFT code, with a search for lower electronic states, 4 runs (2 to 7 atoms): 17 to 53 s each on 8 vCPUs (AMD EPYC, Intel Xeon).", "ωB97M-V single point of a molecule in our DFT code, with a search for lower electronic states, 3 runs (2 to 6 atoms): 52 to 85 s each on 8 vCPUs (AMD EPYC).", "a run of our DFT code that needed more memory (7 atoms): 39 s on 8 vCPUs (Intel Xeon).", "ωB97M-V single point of a molecule in our DFT code, with a search for lower electronic states (7 atoms): 16 s on one H100.", "r²SCAN+rVV10 single point of the bulk crystal in our DFT code, with a search for lower electronic states (3 atoms): 4 s on 16 vCPUs (AMD EPYC).", "rev-vdW-DF2 single point of the bulk crystal in our DFT code, with a search for lower electronic states (3 atoms): 4 s on 16 vCPUs (AMD EPYC).", "RPBE single point of the bulk crystal in our DFT code, with a search for lower electronic states (3 atoms): 4 s on 16 vCPUs (AMD EPYC).", "HSE06-D3(BJ) single point of the bulk crystal in our DFT code, with a search for lower electronic states (3 atoms): 69 s on 16 vCPUs (AMD EPYC).", "ωB97M-V single point of the bulk crystal in our DFT code, with a search for lower electronic states (3 atoms): 16 s on one H200."]}